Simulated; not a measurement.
{"formula": "Ga3AsTeSe2", "space_group": "Cm", "property": "Seebeck coefficient against doping and temperature", "of": {"carriers": "holes"}, "method": {"name": "Boltzmann equation at a constant relaxation time, on HSE06's bands with spin–orbit coupling, as our own script fitted them to its levels and r²SCAN's", "program": "The DFT code and BoltzTraP2 26.3.1", "known_error": "In our tests on 16 doped crystals with gaps under 1 eV in r²SCAN, it missed 66 measured coefficients by 20 μV/K in the median, and nine in ten by under 70."}, "notes": ["BoltzTraP2 interpolated the bands from 270 k-points that symmetry leaves distinct, and misses further points near the edges by about 1 meV.", "Each mass is that of one parabolic band with as many holes and the same conductivity or Seebeck coefficient. Those are of the holes alone, and count the undoped crystal's own among them.", "While one sign of carrier conducts, the coefficient depends on how the relaxation time changes with energy, and not on its length. The second set of values has scattering in proportion to the density of states, which in doped crystals missed measurements by more, nearly always falling short, and sometimes had the wrong sign.", "The highest power factor is sought among the dopings of 10¹⁷ to 10²¹ per cm³ that give the coefficient the carriers' own sign, and leave the Fermi level within 0.5 eV of the gap.", "Doping only moves the Fermi level in the static crystal's bands, which is crude at 10²¹ per cm³. Phonon drag and polarons are left out, and whether the crystal can be so doped or so heated isn't calculated."], "caution": "Some of these results are doubtful; see the notes after them.", "values": {"net_doping_per_cm3": [1e+18, 1e+19, 1e+20, 1e+21], "seebeck_coefficient_microvolt_per_K": {"300 K": [435, 245, 97, 24], "600 K": [543, 348, 170, 49], "900 K": [542, 408, 220, 74]}, "seebeck_coefficient_with_scattering_by_density_of_states_microvolt_per_K": {"300 K": [359, 174, 42, 5], "600 K": [463, 269, 99, 13], "900 K": [63, 323, 147, 25]}, "seebeck_coefficient_by_axis_microvolt_per_K": {"best conducting": {"300 K": [436, 246, 97, 23], "600 K": [543, 348, 169, 47], "900 K": [568, 407, 219, 69]}, "second": {"300 K": [432, 243, 98, 27], "600 K": [544, 349, 172, 53], "900 K": [504, 411, 225, 81]}, "third": {"300 K": [426, 239, 96, 31], "600 K": [539, 344, 166, 67], "900 K": [326, 407, 224, 108]}}, "conductivity_over_relaxation_time_1e18_per_ohm_m_s": {"300 K": [0.07, 0.68, 5.6, 30], "600 K": [0.055, 0.54, 4.8, 29], "900 K": [0.048, 0.45, 4.2, 27]}, "conductivity_over_relaxation_time_by_axis_1e18_per_ohm_m_s": {"best conducting": {"300 K": [0.15, 1.5, 12, 65], "600 K": [0.12, 1.2, 11, 63], "900 K": [0.1, 0.99, 9.2, 59]}, "second": {"300 K": [0.047, 0.45, 3.7, 22], "600 K": [0.037, 0.37, 3.3, 21], "900 K": [0.034, 0.31, 2.8, 20]}, "third": {"300 K": [0.0084, 0.08, 0.63, 3.0], "600 K": [0.0063, 0.062, 0.55, 3.1], "900 K": [0.0066, 0.051, 0.47, 3.2]}}, "undoped_seebeck_coefficient_microvolt_per_K": {"600 K": -402, "900 K": -294}, "undoped_seebeck_coefficient_with_scattering_by_density_of_states_microvolt_per_K": {"600 K": -714, "900 K": -480}, "undoped_seebeck_coefficient_by_axis_microvolt_per_K": {"best conducting": {"600 K": -171, "900 K": -140}, "second": {"600 K": -565, "900 K": -408}, "third": {"600 K": -696, "900 K": -485}}, "undoped_conductivity_over_relaxation_time_1e18_per_ohm_m_s": {"600 K": 0.00084, "900 K": 0.024}, "undoped_conductivity_over_relaxation_time_by_axis_1e18_per_ohm_m_s": {"best conducting": {"600 K": 0.0012, "900 K": 0.035}, "second": {"600 K": 0.00089, "900 K": 0.026}, "third": {"600 K": 0.00044, "900 K": 0.012}}, "undoped_carriers_of_each_sign_per_cm3": {"600 K": 3400000000000000.0, "900 K": 1.1e+17}, "fermi_level_below_the_valence_band_top_eV": {"300 K": [-0.06, 0.0, 0.1, 0.35], "600 K": [-0.2, -0.07, 0.07, 0.34], "900 K": [-0.35, -0.17, 0.02, 0.32]}, "conductivity_mass_in_electron_masses": {"300 K": [0.41, 0.42, 0.5, 0.94], "600 K": [0.51, 0.52, 0.58, 0.97], "900 K": [0.62, 0.63, 0.68, 1.0]}, "seebeck_mass_in_electron_masses": {"300 K": [0.63, 0.65, 0.75, 0.81], "600 K": [0.74, 0.74, 0.79, 0.83], "900 K": [0.79, 0.8, 0.82, 0.85]}, "highest_power_factor_over_relaxation_time_1e10_W_per_m_K2_s": {"300 K": 5.5, "600 K": 14, "900 K": 23}, "doping_at_that_power_factor_per_cm3": {"300 K": 5e+19, "600 K": 1e+20, "900 K": 2e+20}, "seebeck_coefficient_at_that_power_factor_microvolt_per_K": {"300 K": 129, "600 K": 145, "900 K": 159}, "gap_of_these_bands_eV": 0.85}, "structure": {"cell": {"a": 13.237, "b": 3.976, "c": 6.844, "beta": 98.49}, "sites": [["Ga", "2a", 0, 0, 0], ["Ga", "2a", 0.2351, 0, 0.7787], ["Ga", "2a", 0.4878, 0, 0.5057], ["As", "2a", 0.4241, 0, 0.8233], ["Te", "2a", 0.6863, 0, 0.53], ["Se", "2a", 0.1786, 0, 0.0853], ["Se", "2a", 0.9208, 0, 0.3093]], "relaxed_in": "r²SCAN+rVV10", "starting_structure": "a calculated one, made by putting other elements into a structure from the Materials Project or the Crystallography Open Database and relaxing it with the learned potential PET-OMat"}, "ground_state": {"method": "r²SCAN+rVV10", "program": "dft", "energy_above_hull_meV_per_atom": 27, "magnetic_order": "none"}, "notes_on_the_results": {"notes": ["The bands are r²SCAN's, corrected by a fit to HSE06's own levels at 42 k-points. Near the edges the fit misses a point that is left out of it by about 4 meV, on average.", "The bands have a gap of 0.85 eV, against a gap of 0.42 eV in r²SCAN with spin–orbit coupling. HSE06 was made self-consistent on a thin k-mesh, which can widen a narrow gap by about 0.05 eV.", "Within 0.3 eV of their top, the valence bands have maxima at Γ (one valley).", "The undoped crystal's own electrons and holes change the coefficient by 10 μV/K or more up to 10¹⁸ per cm³ at 900 K, and the second set's often at heavier doping and lower temperature too. Those values hang on the gap, and on giving electrons and holes the same relaxation time.", "The undoped values hang on the gap, and the coefficient above all on the assumption that electrons and holes have the same relaxation time. At 600 K they hold only for a perfect crystal, since a real one's defects can outnumber so few carriers. At 300 K the gap is too wide for the sums to give them.", "The values without an axis are for grains of all orientations side by side. In so low a symmetry the axes are the conductivity's principal ones, which are found anew at each doping and temperature. It can conduct under 5% as well along the third as it does at best, so the coefficient there is of little use, and a few carriers of the other sign can set it.", "The remaining notes are on the crystal's structure and ground state.", "In r²SCAN+rVV10, a gap as narrow as this crystal's is often half the real one, or less."]}, "run_times": {"this_property": ["r²SCAN single point, 2 runs (7 atoms): 13 s (60 k-points) and 23 s (240 k-points) on 4 vCPUs (AMD EPYC).", "r²SCAN single point with band energies (7 atoms, 128 k-points, bands at 180 k-points): 13 s on 16 vCPUs (AMD EPYC).", "r²SCAN single point with band energies (7 atoms, 128 k-points, bands at 15 k-points): 15 s on 4 vCPUs (AMD EPYC).", "r²SCAN+SOC single point with band energies, 5 runs (7 atoms, 120 k-points): from 21 s (bands at 12 k-points) to 56 s (bands at 102 k-points) on 16 vCPUs (Intel Xeon), summing to 3.4 min.", "Gaussian-process model of a hybrid's correction to the bands, 3 runs: 1 to 2 s each on 4 vCPUs (Intel Xeon), summing to 5 s.", "HSE06+SOC single point with band energies, 2 runs (7 atoms, 30 k-points, light settings): 3.7 min (bands at 18 k-points) and 4.3 min (bands at 12 k-points) on 16 vCPUs (Intel Xeon).", "BoltzTraP2, band interpolation and Boltzmann transport (7 atoms, 10 bands, 270 irreducible k-points): 20 s on 4 vCPUs (Intel Xeon).", "BoltzTraP2, band interpolation and search for valleys (7 atoms, 10 bands, 270 irreducible k-points): 15 s on 4 vCPUs (Intel Xeon).", "Together these used 3.2 vCPU-hours."]}}